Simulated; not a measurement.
{"formula": "Mg2SiO4", "space_group": "Cmc2_1", "property": "point defect", "of": {"defect": "interstitial Si"}, "method": {"name": "HSE06 supercell at one k-point, with the atoms held where r²SCAN left them after a search in PBEsol, and corrected for its size", "program": "VASP 6.6.1, with our DFT code for the band gap and the permittivities, and pydefect 0.10.1 for the correction"}, "notes": ["Charges from +4 to 0 were calculated, in a supercell of 112 atoms whose images lie 10.9 Å apart. There, at one mean-value k-point, away from Γ, VASP relaxed 19 defect structures with PBEsol, and then, with r²SCAN, the best at each charge that the defect held. A relaxation stops, often at its first step in the second functional, once it is predicted to gain under 4 meV more in the first or 8 meV in the second, and that gain is counted. One that runs out of steps may have up to 50 meV left. The size correction (after Kumagai and Oba) uses a static permittivity of 10.6 to 18.4 by axis.", "Only its likeliest places were calculated, so a lower one may have been missed. Only the nearest neighbours are listed, so longer bonds may be left out.", "The remaining notes are on the crystal's structure and ground state.", "The gap in r²SCAN is typically 20 to 30% too narrow, by our tests."], "caution": "Some of these results are doubtful; see the notes after them.", "values": {"host_band_gap_eV": 6.74, "stable_charges": [4, 2, 0], "further_charges_may_be_stable": true, "transition_levels": [{"charges": "+4/+2", "above_valence_band_eV": 2.72, "below_conduction_band_eV": 4.03}, {"charges": "+2/0", "above_valence_band_eV": 4.77, "below_conduction_band_eV": 1.97}]}, "structure": {"cell": {"a": 2.765, "b": 9.376, "c": 9.366}, "sites": [["Mg", "4a", 0, 0.1091, 0], ["Mg", "4a", 0, 0.3613, 0.169], ["Si", "4a", 0, 0.373, 0.8143], ["O", "4a", 0, 0.0061, 0.253], ["O", "4a", 0, 0.2477, 0.361], ["O", "4a", 0, 0.2946, 0.642], ["O", "4a", 0, 0.4548, 0.9776]], "relaxed_in": "r²SCAN", "starting_structure": "a calculated one from the Materials Project"}, "ground_state": {"method": "r²SCAN", "program": "our DFT code", "energy_above_hull_meV_per_atom": 208, "magnetic_order": "none"}, "notes_on_the_results": {"notes": ["VASP then ran HSE06 on five of the defect's structures and on the perfect cell, with the atoms held. Those are the states that were stable in r²SCAN or might become so, and the hybrid hasn't tested any other charge. The valence-band top is the perfect cell's highest level, moved by r²SCAN's step from its k-point to the true top, and the gap of 6.7 eV is HSE06's by our DFT code.", "As the Fermi level rises through the gap, the defect's charge goes from +4 to +2, then 0. (+4/+2) lies 2.72 eV above the valence-band top and 4.03 eV below the conduction-band bottom. It takes more than one electron at once (negative U), and there the charge +3 lies 0.51 eV higher. (+2/0) lies 4.77 eV above the valence-band top and 1.97 eV below the conduction-band bottom. It takes more than one electron at once (negative U), and there the charge +1 lies 0.46 eV higher. No negative state was found to be stable in the gap.", "Counting from the valence-band top, the study from r²SCAN's energies, in the same gap, has (+4/+2) at 2.77 eV; (+2/0) at 4.84 eV.", "At a charge of +2, it has 4 O at 1.65 to 1.75 Å. At a charge of 0, it has 3 O at 1.77 to 1.99 Å and 1 Si at 2.09 Å, and one Si atom has moved 0.8 Å away from it. At a charge of +4, it has 4 O at 1.59 to 1.62 Å.", "No run was made at a negative charge, since the search stops where PBEsol shows no level of the defect's own for more electrons, so such a state isn't ruled out.", "HSE06 often makes so wide a gap too narrow, by a few tenths of an eV or, in the widest, by over 2 eV, so levels may lie further from one edge or both than is given, and one just inside the true gap may be missed.", "The remaining notes are on the crystal's structure and ground state.", "The crystal lies 208 meV per atom above another structure of this formula, a measured one (COD 9014297) in space group Pnma."], "on_the_method": {"known_error": "This sort of defect wasn't checked systematically, but donors' levels deeper than 0.1 eV were 0.3 eV from measured ones on average, and anion vacancies' 0.5 eV."}}, "run_times": {"this_property": ["Our DFT code, r²SCAN single point (14 atoms, 80 k-points): 11 s on 4 vCPUs (AMD EPYC).", "Our DFT code, HSE06 single point with band energies (14 atoms, 40 k-points, bands at 1 k-point): 22 s on 16 vCPUs (AMD EPYC).", "Our DFT code, r²SCAN single point with band energies (14 atoms, 225 k-points, bands at 4 k-points): 17 s on 4 vCPUs (AMD EPYC).", "Our DFT code, r²SCAN DFPT Γ-point phonons, permittivity and Born charges with their ground state (14 atoms, 80 k-points, further k-points of its own for the field's response): 29 s on 16 vCPUs (AMD EPYC).", "pydefect, finite-size charge corrections, 22 runs: 1 to 3 s each on 4 vCPUs (AMD EPYC), summing to 47 s.", "Its runs, timed or not, include those on the perfect crystal, and the semilocal search for the defect's structures."]}}